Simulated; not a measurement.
{"material": "amorphous Zn₀.₉Ga₀.₁O₀.₇₆N₀.₁₉ on GaN", "family": "amorphous insulators on GaN and silicon carbide", "design": {"channel": "GaN", "host": "Zn", "guest": "Ga", "share": 0.1, "nitrogen": 0.2}, "what": "one cell of amorphous Zn₀.₉Ga₀.₁O₀.₇₆N₀.₁₉", "formula": "Ga7Zn63N13O54", "method": "Quenched from the melt with the learned potential PET-MAD, which also gave the vibrations, and relaxed with its cell in r²SCAN (our DFT code). The gap with vibrations is from one snapshot, so its difference from the gap at rest is noisy. A gap is at Γ. It passes over one filled level for every 20 anions, and up to as many empty ones that are spread over fewer than ten atoms. The optical permittivity is from r²SCAN in VASP.", "check_against_measurements": {"summary": "Barriers for holes were compared with 18 photoemission values from three groups, mostly of simple oxides on GaN. A change of insulator within one group's values was 0.63 eV off, against 1.03 eV for predicting no change, but among the metal oxides alone it was hardly better than predicting no change. Barriers for electrons failed the same check (1.6 eV off, no better than no change), and oxynitrides, the interface's own dipole and the other properties are unchecked.", "properties": {"barrier for holes": {"bar": "missed, with an error in a change of 0.63 eV, where 0.5 was allowed and predicting no change gives 1.03", "least_change_taken_as_resolved": "0.65 eV"}}, "failed": {"barrier for electrons": "an error in a change of 1.63 eV, against a bar of 0.50 and 1.60 for predicting no change"}}, "known_limit": "Against 12 measured cases on GaN and SiC, ten of this method's conduction edges were within about 0.8 eV, as often high as low. MgO's was about 3 eV too low, and that of an oxide of Al and Ti 1.5 eV too high. So a change in the barrier for electrons between insulators was no better than predicting none.", "caveats": ["By our own rule, a cell is partly crystallised if its cations' strongest Bragg peak is over half a perfect crystal's. Glassy ones have 0.15 to 0.4 of it, and some lie between.", "The hybrid's gaps of these glasses can miss those of real films by about 2 eV either way. Silica's is 9.9 eV against a measured 8.9 (Afanas'ev and Stesmans, 2000), and MgO's barriers on GaN are 2.3 eV for holes and 0.1 for electrons, against a measured 1.2 and 2.8 (Supardan and colleagues, 2019)."], "quench_ps": 15.6, "partly_crystallised": false, "density_g_cm3": 5.267, "optical_permittivity_zz": 4.95, "gap_ev": {"r2scan": 0.945, "hse06": 1.938, "dielectric_dependent_pbe0": 2.252, "dielectric_dependent_pbe0_with_vibrations": 2.033}, "cations": {"Ga": {"anions_around": 4.0, "median_bond_angstrom": 1.895}, "Zn": {"anions_around": 3.794, "median_bond_angstrom": 1.988}}, "largest_force_left_ev_angstrom": 0.029, "structure_from_learned_potential": {"lattice_angstrom": [[12.15, 0.0, 0.0], [0.0, 12.15, 0.0], [0.0, 0.0, 12.15]], "sites_fractional": [["Ga", 0.7525, 0.7284, 0.6632], ["Zn", 0.9828, 0.7338, 0.7091], ["N", 0.3089, 0.8162, 0.8949], ["Zn", 0.908, 0.0931, 0.917], ["O", 0.5764, 0.0844, 0.0841], ["O", 0.8596, 0.6721, 0.3563], ["O", 0.07, 0.3927, 0.4751], ["O", 0.8393, 0.5891, 0.0582], ["Zn", 0.0888, 0.2726, 0.9972], ["Zn", 0.9553, 0.8945, 0.2986], ["O", 0.7884, 0.4168, 0.4145], ["O", 0.9528, 0.1986, 0.3255], ["Zn", 0.7487, 0.925, 0.5384], ["O", 0.0112, 0.6458, 0.5796], ["Zn", 0.4483, 0.8482, 0.8354], ["O", 0.1085, 0.1755, 0.1247], ["O", 0.6139, 0.4693, 0.7484], ["Ga", 0.3367, 0.1033, 0.3684], ["Zn", 0.9539, 0.8889, 0.5131], ["O", 0.8561, 0.8308, 0.1918], ["N", 0.8638, 0.8362, 0.639], ["O", 0.1085, 0.5208, 0.006], ["Zn", 0.189, 0.4805, 0.3888], ["Ga", 0.4274, 0.8602, 0.3033], ["Zn", 0.111, 0.019, 0.1311], ["Zn", 0.4738, 0.4939, 0.0177], ["Zn", 0.8973, 0.9277, 0.7627], ["Zn", 0.3488, 0.2376, 0.9571], ["N", 0.3737, 0.084, 0.939], ["Zn", 0.8212, 0.6698, 0.2], ["Zn", 0.185, 0.9001, 0.3745], ["O", 0.4818, 0.1346, 0.4123], ["Zn", 0.3561, 0.9219, 0.5557], ["O", 0.7019, 0.5561, 0.2151], ["Zn", 0.4201, 0.391, 0.5344], ["O", 0.4244, 0.0574, 0.6402], ["Zn", 0.2881, 0.5367, 0.652], ["Zn", 0.9411, 0.3367, 0.7698], ["O", 0.8853, 0.0866, 0.7468], ["Ga", 0.1762, 0.2829, 0.5253], ["Zn", 0.0138, 0.6582, 0.3647], ["O", 0.6494, 0.7934, 0.5633], ["Zn", 0.9495, 0.2057, 0.1676], ["Zn", 0.5752, 0.9207, 0.1336], ["Zn", 0.5232, 0.1564, 0.5719], ["Zn", 0.9559, 0.4941, 0.0056], ["Zn", 0.3753, 0.5983, 0.4401], ["N", 0.585, 0.8915, 0.3006], ["O", 0.0942, 0.5533, 0.2884], ["O", 0.3439, 0.4365, 0.3909], ["Zn", 0.5776, 0.2638, 0.383], ["Zn", 0.9711, 0.142, 0.6183], ["Zn", 0.7369, 0.3246, 0.5402], ["N", 0.2301, 0.6225, 0.7711], ["O", 0.0447, 0.023, 0.5347], ["O", 0.3437, 0.5722, 0.0068], ["N", 0.8366, 0.9513, 0.4039], ["Zn", 0.5917, 0.2943, 0.9804], ["O", 0.9885, 0.6894, 0.8685], ["O", 0.6889, 0.1639, 0.3096], ["Zn", 0.596, 0.5196, 0.5928], ["Zn", 0.4568, 0.688, 0.6583], ["Zn", 0.1792, 0.3198, 0.7538], ["O", 0.6614, 0.0517, 0.6004], ["Zn", 0.6093, 0.6002, 0.8464], ["O", 0.5915, 0.2117, 0.8446], ["N", 0.4387, 0.5544, 0.5836], ["Zn", 0.2132, 0.7897, 0.7602], ["Zn", 0.8419, 0.3131, 0.9784], ["Zn", 0.1488, 0.7264, 0.5401], ["Zn", 0.5981, 0.3132, 0.7274], ["Zn", 0.1335, 0.983, 0.6643], ["O", 0.8979, 0.9344, 0.926], ["Zn", 0.5808, 0.7325, 0.4327], ["Zn", 0.8237, 0.9381, 0.0726], ["N", 0.2113, 0.1959, 0.4012], ["O", 0.9608, 0.2403, 0.9022], ["O", 0.4452, 0.8402, 0.6607], ["Ga", 0.7189, 0.4841, 0.0835], ["O", 0.2182, 0.8519, 0.6063], ["O", 0.6857, 0.8655, 0.0438], ["N", 0.1416, 0.9138, 0.0268], ["O", 0.0823, 0.9874, 0.2834], ["O", 0.2179, 0.3181, 0.9106], ["N", 0.3319, 0.9469, 0.3956], ["O", 0.0647, 0.8043, 0.411], ["O", 0.8632, 0.4524, 0.8778], ["Zn", 0.8389, 0.6529, 0.9084], ["N", 0.7251, 0.7086, 0.8151], ["Zn", 0.2194, 0.9961, 0.913], ["Zn", 0.2508, 0.4449, 0.0137], ["Zn", 0.1018, 0.5682, 0.848], ["Zn", 0.5446, 0.0742, 0.9186], ["O", 0.3446, 0.1469, 0.2208], ["O", 0.4745, 0.6759, 0.8209], ["Zn", 0.3932, 0.3882, 0.2459], ["O", 0.4458, 0.3395, 0.0281], ["O", 0.7896, 0.3157, 0.7002], ["O", 0.6142, 0.5407, 0.9926], ["O", 0.772, 0.5783, 0.6226], ["Ga", 0.3331, 0.6585, 0.8827], ["Zn", 0.7408, 0.8669, 0.3057], ["O", 0.0617, 0.44, 0.7453], ["Zn", 0.4089, 0.0716, 0.1016], ["O", 0.5495, 0.3842, 0.2872], ["N", 0.5695, 0.312, 0.5556], ["O", 0.6363, 0.5792, 0.4421], ["O", 0.2768, 0.3608, 0.6178], ["Zn", 0.3589, 0.0835, 0.7761], ["O", 0.065, 0.8692, 0.7671], ["O", 0.2025, 0.0683, 0.7748], ["O", 0.9822, 0.3581, 0.1023], ["Ga", 0.6603, 0.4773, 0.3327], ["Zn", 0.9306, 0.3268, 0.4187], ["Zn", 0.2898, 0.8525, 0.0492], ["O", 0.0923, 0.2369, 0.6452], ["Zn", 0.8256, 0.1107, 0.3877], ["O", 0.5776, 0.9406, 0.8327], ["O", 0.8492, 0.2041, 0.5213], ["Zn", 0.7037, 0.1776, 0.1445], ["O", 0.4039, 0.8963, 0.1511], ["Zn", 0.0587, 0.4994, 0.5979], ["Zn", 0.6806, 0.8331, 0.8957], ["Zn", 0.0382, 0.8381, 0.9319], ["Zn", 0.21, 0.2388, 0.2356], ["Zn", 0.0745, 0.1081, 0.3928], ["Zn", 0.095, 0.461, 0.1664], ["O", 0.4374, 0.7206, 0.364], ["Zn", 0.562, 0.9481, 0.6697], ["Zn", 0.8085, 0.5809, 0.4696], ["O", 0.2204, 0.5915, 0.5054], ["N", 0.7183, 0.3274, 0.0699], ["O", 0.8475, 0.1041, 0.0875], ["Zn", 0.775, 0.4777, 0.7498], ["Zn", 0.5911, 0.0419, 0.3394], ["O", 0.2489, 0.385, 0.1712], ["Zn", 0.7604, 0.1516, 0.6762]]}, "structure_after_r2scan": {"lattice_angstrom": [[12.59, -0.169, -0.155], [-0.169, 11.984, -0.022], [-0.155, -0.022, 11.817]], "sites_fractional": [["Ga", 0.7518, 0.7277, 0.6692], ["Zn", 0.9799, 0.7223, 0.6969], ["N", 0.3143, 0.8177, 0.8914], ["Zn", 0.9071, 0.0902, 0.9165], ["O", 0.5732, 0.0928, 0.0899], ["O", 0.8652, 0.6712, 0.3626], ["O", 0.0767, 0.3871, 0.4636], ["O", 0.8354, 0.5902, 0.0551], ["Zn", 0.0839, 0.2822, 0.9982], ["Zn", 0.9588, 0.8857, 0.2967], ["O", 0.7928, 0.4167, 0.416], ["O", 0.957, 0.1961, 0.3272], ["Zn", 0.7579, 0.9111, 0.5319], ["O", 0.0304, 0.6392, 0.5688], ["Zn", 0.4453, 0.854, 0.8262], ["O", 0.1029, 0.1741, 0.1218], ["O", 0.6213, 0.4789, 0.7401], ["Ga", 0.3402, 0.1075, 0.3679], ["Zn", 0.9586, 0.8828, 0.5123], ["O", 0.8562, 0.8277, 0.1863], ["N", 0.8665, 0.829, 0.6364], ["O", 0.0987, 0.523, 0.0019], ["Zn", 0.1992, 0.4769, 0.3573], ["Ga", 0.432, 0.8624, 0.3052], ["Zn", 0.1093, 0.0162, 0.1237], ["Zn", 0.4659, 0.5068, 0.0335], ["Zn", 0.9057, 0.921, 0.763], ["Zn", 0.3413, 0.2488, 0.9695], ["N", 0.3691, 0.0936, 0.9474], ["Zn", 0.8257, 0.6665, 0.2044], ["Zn", 0.1863, 0.9002, 0.3692], ["O", 0.4826, 0.1323, 0.4168], ["Zn", 0.3568, 0.9259, 0.554], ["O", 0.6999, 0.5618, 0.214], ["Zn", 0.4113, 0.3873, 0.523], ["O", 0.4273, 0.0608, 0.6449], ["Zn", 0.2891, 0.5355, 0.6421], ["Zn", 0.9297, 0.3366, 0.7721], ["O", 0.8801, 0.0807, 0.7425], ["Ga", 0.1772, 0.2806, 0.522], ["Zn", 0.013, 0.6484, 0.3891], ["O", 0.649, 0.7907, 0.5691], ["Zn", 0.9507, 0.1988, 0.1658], ["Zn", 0.5784, 0.9342, 0.1444], ["Zn", 0.5088, 0.173, 0.5804], ["Zn", 0.9514, 0.5073, 0.9912], ["Zn", 0.3786, 0.5939, 0.4251], ["N", 0.5897, 0.889, 0.3152], ["O", 0.087, 0.5621, 0.2879], ["O", 0.3508, 0.4255, 0.3698], ["Zn", 0.5862, 0.256, 0.384], ["Zn", 0.9734, 0.142, 0.6234], ["Zn", 0.7384, 0.3243, 0.5399], ["N", 0.2295, 0.6201, 0.7643], ["O", 0.0409, 0.0231, 0.5373], ["O", 0.3393, 0.5761, 0.0111], ["N", 0.8429, 0.9466, 0.3992], ["Zn", 0.5789, 0.3103, 0.0001], ["O", 0.9841, 0.6833, 0.8648], ["O", 0.6932, 0.1543, 0.3213], ["Zn", 0.5819, 0.5029, 0.5821], ["Zn", 0.4639, 0.6847, 0.6534], ["Zn", 0.1727, 0.318, 0.7591], ["O", 0.6607, 0.0435, 0.5739], ["Zn", 0.6062, 0.6016, 0.8497], ["O", 0.5521, 0.2339, 0.8577], ["N", 0.4349, 0.55, 0.5766], ["Zn", 0.2123, 0.7911, 0.7595], ["Zn", 0.84, 0.3064, 0.987], ["Zn", 0.1663, 0.7231, 0.5327], ["Zn", 0.6054, 0.3169, 0.737], ["Zn", 0.1369, 0.9835, 0.6613], ["O", 0.9087, 0.9289, 0.9293], ["Zn", 0.5867, 0.7335, 0.4231], ["Zn", 0.8224, 0.9377, 0.0687], ["N", 0.2131, 0.187, 0.4016], ["O", 0.9585, 0.2386, 0.9023], ["O", 0.449, 0.8394, 0.6523], ["Ga", 0.7195, 0.4832, 0.0825], ["O", 0.2235, 0.8563, 0.6035], ["O", 0.6801, 0.8751, 0.0499], ["N", 0.1514, 0.9079, 0.0254], ["O", 0.0813, 0.9843, 0.2792], ["O", 0.2151, 0.326, 0.9188], ["N", 0.3319, 0.9472, 0.3881], ["O", 0.0679, 0.8059, 0.412], ["O", 0.8563, 0.4417, 0.8786], ["Zn", 0.8382, 0.6763, 0.9118], ["N", 0.7181, 0.7162, 0.8231], ["Zn", 0.2252, 0.0015, 0.9158], ["Zn", 0.2361, 0.4589, 0.0348], ["Zn", 0.1042, 0.5666, 0.8411], ["Zn", 0.535, 0.083, 0.9222], ["O", 0.3535, 0.1778, 0.2239], ["O", 0.4738, 0.6751, 0.8231], ["Zn", 0.4076, 0.3488, 0.2357], ["O", 0.4347, 0.3484, 0.0655], ["O", 0.7736, 0.3052, 0.7053], ["O", 0.6043, 0.5145, 0.9879], ["O", 0.8063, 0.5871, 0.6352], ["Ga", 0.3346, 0.6586, 0.8786], ["Zn", 0.7422, 0.8702, 0.2941], ["O", 0.0533, 0.4336, 0.7428], ["Zn", 0.4134, 0.0819, 0.1115], ["O", 0.5616, 0.3767, 0.2865], ["N", 0.5724, 0.319, 0.555], ["O", 0.643, 0.5779, 0.4477], ["O", 0.2772, 0.3598, 0.6161], ["Zn", 0.3606, 0.0951, 0.7797], ["O", 0.0672, 0.8627, 0.7595], ["O", 0.2096, 0.0713, 0.7724], ["O", 0.9677, 0.3556, 0.0988], ["Ga", 0.6656, 0.4756, 0.3328], ["Zn", 0.9321, 0.3274, 0.419], ["Zn", 0.2965, 0.8553, 0.0494], ["O", 0.0978, 0.2318, 0.6432], ["Zn", 0.8331, 0.1073, 0.3871], ["O", 0.572, 0.9524, 0.8291], ["O", 0.8547, 0.2079, 0.5239], ["Zn", 0.7027, 0.1795, 0.1541], ["O", 0.4117, 0.9077, 0.1515], ["Zn", 0.0655, 0.4888, 0.591], ["Zn", 0.6654, 0.8424, 0.8968], ["Zn", 0.0466, 0.8331, 0.9284], ["Zn", 0.2006, 0.2415, 0.2402], ["Zn", 0.0743, 0.1037, 0.3932], ["Zn", 0.0625, 0.4613, 0.1726], ["O", 0.4438, 0.7171, 0.3534], ["Zn", 0.5666, 0.9461, 0.6583], ["Zn", 0.8087, 0.5814, 0.476], ["O", 0.2307, 0.5896, 0.4853], ["N", 0.7173, 0.325, 0.0746], ["O", 0.842, 0.1045, 0.0842], ["Zn", 0.7742, 0.4813, 0.7507], ["Zn", 0.6049, 0.0325, 0.3911], ["O", 0.2095, 0.3925, 0.1834], ["Zn", 0.7635, 0.141, 0.6567]]}, "run_times": ["r²SCAN and HSE06 on the channel's crystal in our DFT code (4 atoms): 11 s on 16 vCPUs (Intel Xeon).", "melt, quench and vibrations of the glass with PET-MAD, 6 runs (137 atoms): 2,970 to 6,340 s each on 4 vCPUs (AMD EPYC).", "r²SCAN relaxation of the glass in our DFT code, 6 runs (137 atoms): 300 to 869 s each on 16 vCPUs (Intel Xeon).", "levels of the glass in our DFT code, once with HSE06 and twice with dielectric-dependent PBE0, 6 runs (137 atoms): 834 to 1,335 s each on 16 vCPUs (Intel Xeon).", "melt and quench of the insulator on the channel with PET-MAD, 10 runs (329 atoms): 1,541 to 2,357 s each on 16 vCPUs (AMD EPYC).", "r²SCAN relaxation of the stack in our DFT code, 10 runs (419 atoms): 474 to 959 s each on 16 vCPUs (Intel Xeon)."]}